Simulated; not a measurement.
{"property": "adsorption energy", "adsorbate": "SnH4", "adsorbate_name": "tin tetrahydride", "adsorbate_formula": "H4Sn", "surface": "bare Cu(111)", "series": ["Adsorption of compounds of Sn on bare Cu(111), changing the ligands", "Adsorption of the compounds MH4 on bare Cu(111), changing the central atom M", "Adsorption of SnH4 on the metals, nitrides and oxides that meet in selective deposition, changing the surface"], "definition": "The energy of the slab with one adsorbate, less those of the relaxed clean slab and the free adsorbate, so that a negative one means binding. It has no zero-point, thermal or spin–orbit term.", "method": "Plane-wave PAW DFT, with a dipole correction and Gaussian smearing of 0.2 eV, extrapolated to none. r²SCAN+rVV10 relaxed the slabs at a cutoff of 570 eV with a shifted 2×2 mesh, and their energies are single points with a shifted 4×4 mesh. rev-vdW-DF2, vdW-DF2 and RPBE each relaxed the lowest structure and its references again, with no search of its own (so a looser form may be lower in it) and with the slab scaled to its own lattice, at 510 eV (570 for vdW-DF2). The free adsorbate is in a box, at Γ with 0.01 eV of smearing. The DFT code's cutoffs are the middle of a smooth edge, and its single points have its search for lower electronic states. The slab's runs have no spin.", "slab": "The slab was cut from the bulk crystal, with 4 atomic layers. The lowest 2 are held at the bulk's places. Its cell has 64 Cu, and one adsorbate on one side, which is 1.14 per nm².", "search": "The learned potential PET-MAD with D3 and another learned potential proposed poses from 208 starts and 48 further moves. DFT took a few steps in 11 trials, and went on to relax 4. The search was for the whole molecule, and didn't look for its reactions, whose products may lie much lower. Starts were put in contact, so a barrier may lie between the gas and a structure here.", "known_errors": "Against 21 measured energies of atoms, CH₃, CO and NO on late transition metals, most at a higher coverage than ours, r²SCAN+rVV10 failed our check. It missed them by 0.55 eV on average (23% of their mean), always binding too strongly, and changes between like cases by 0.14 eV (38%). The other methods' errors in the energies were 20% in rev-vdW-DF2, 8% in vdW-DF2 and 8% in RPBE. For CO and NO alone r²SCAN+rVV10's error was 51%, and it put CO on another site on 4 of 5 metals where it is measured on top. None of those adsorbates had Sn. Against the RPA on its own structures, on Cu, Ru, Mo and TiN, r²SCAN+rVV10 bound molecules more strongly by 0.42 eV on average (44%, in 38 cases), and atoms and radicals by 0.45 eV (12%, in 17). rev-vdW-DF2 did so by 21% and 13%. In 70 random cases, two searches that were at least as thorough as this one differed by over 0.05 eV in five (by up to 1.2 eV, or about 50%), and in a sixth only one of them found a minimum with the molecule whole. So a lower structure is missed in a few per cent or more. In 25 cases, 1.3 to 2 times the area moved the energy by 0.02 eV on average (1%), and 0.19 at most. On ten metallic faces two more held layers moved CO's and O's energies by 0.06 eV on average (2%), and by 0.13 at most.", "outcome": "No start stayed whole when DFT relaxed it, even one that began with no bond to the surface, so there is no value for the whole adsorbate. The rest is for the lowest product of those starts or of the same at other sites, which needn't be the lowest that there is.", "energy_of_that_product_eV": {"r²SCAN+rVV10": -1.96, "rev-vdW-DF2": -1.52, "vdW-DF2": -0.57, "RPBE": -0.81}, "agreement": "The 4 functionals agree on the sign. They span 1.39 eV, or 71% of r²SCAN+rVV10's value.", "in_r²SCAN+rVV10": {"geometry": {"about": "A bond here is a distance within 0.4 Å of the sum of two covalent radii, or 0.3 Å with H.", "binding": "It is split into H2Sn (bonded to the surface's Cu) and 2 × H (bonded to the surface's Cu). Within the adsorbate 2 Sn–H bonds opened.", "bonds_to_the_surface": {"adsorbate Sn (which had bonds to 4 H) to surface Cu": {"ang": [2.59, 2.61, 2.62], "bond_index_ICOBI": [0.27, 0.38, 0.23]}, "adsorbate H (which had bonds to 1 Sn) to surface Cu": {"ang": [1.71, 1.72, 1.72, 1.72, 1.73, 1.73], "bond_index_ICOBI": [0.18, 0.17, 0.17, 0.17, 0.17, 0.16]}}, "height_of_its_lowest_Sn_over_the_outermost_Cu_ang": 2.14, "its_most_changed_bonds_free_and_adsorbed_ang": {"Sn–H": [[1.705, 1.724], [1.705, 1.723]]}, "largest_move_in_the_slab_but_for_H_ang": {"Cu": 0.07}, "shortest_distance_to_its_periodic_images_ang": 5.21}, "rVV10's_term_within_the_whole_eV": -0.34, "bader_charges_e": {"net_on_the_adsorbate's_atoms": -0.42, "at_its_closest_bonds_before_and_after": {"adsorbate Sn (which had bonds to 4 H)": [1.36, 0.8], "adsorbate H (which had bonds to 1 Sn)": [-0.34, -0.3], "surface Cu": [-0.03, -0.07]}}, "dipole_of_the_free_adsorbate_debye": 0.01, "work_function_clean_and_covered_eV": [4.93, 4.77], "d_band_centre_of_the_clean_site_from_the_fermi_level_eV": {"Cu": -2.6}, "other_relaxed_structures": [{"binding": "It is split into H2Sn (bonded to the surface's Cu) and 2 × H (bonded to the surface's Cu). Within the adsorbate 2 Sn–H bonds opened.", "energy_from_the_same_zero_eV": -1.74}], "structure": {"about": "In Å, from the slab's nearest atom, with z along the outward normal.", "cell_ang": [[10.07, 0.0, 0.0], [-5.035, 8.721, 0.0], [0.0, 0.0, 23.0]], "adsorbate": ["Sn -5.09 -2.90 2.12", "H -5.68 -1.72 3.23", "H -4.50 -4.14 3.16", "H -1.24 -0.73 0.92", "H -2.52 -5.84 0.93"], "nearest_atoms_of_the_slab": ["Cu 0.00 0.00 0.00", "Cu -1.26 -6.55 0.00", "Cu -1.26 -2.19 0.02", "Cu -3.77 -6.55 0.00", "Cu -2.52 0.01 0.02", "Cu -2.51 -4.37 0.02", "Cu -6.33 -2.19 -0.04", "Cu -3.77 -2.18 -0.01", "Cu -5.08 -4.37 -0.05", "Cu -2.51 -5.82 -2.10", "Cu 1.26 -2.19 -0.04", "Cu -1.27 2.19 -0.04", "Cu -2.53 -8.74 -0.05", "Cu 0.02 -4.36 -0.04", "Cu -1.26 0.72 -2.08", "Cu 0.00 -1.47 -2.08", "Cu -2.52 -1.47 -2.07", "Cu -7.56 -4.37 0.00", "Cu -5.04 0.00 -0.05", "Cu -5.02 -5.82 -2.05", "Cu -3.79 -8.00 -2.05"]}}, "as_the_other_functionals_relaxed_it": {"rev-vdW-DF2": {"lattice_longer_by_percent": 1.3, "bond_from_its_Sn_to_Cu_ang": 2.63}, "vdW-DF2": {"lattice_longer_by_percent": 5.4, "bond_from_its_Sn_to_Cu_ang": 2.69}, "RPBE": {"lattice_longer_by_percent": 3.2, "bond_from_its_Sn_to_Cu_ang": 2.67}}, "orbital_levels_from_the_vacuum_eV": {"about": "An empty level within 1.2 eV of the vacuum is left out.", "r²SCAN+rVV10": {"free_adsorbate": {"highest_filled": -8.22}}}, "runs_below": "They are those on the slab with its adsorbate, and any that ran out of memory. The references' had like inputs, and are left out with their warnings. The first steps were stopped after six on purpose, which the DFT code can call a failure.", "run_times": ["relaxations with a learned potential, and not DFT (69 atoms): 24 s on one shared H100.", "search for poses with the learned potential PET-MAD-S 1.6.0 and D3 (69 atoms): 866 s on 16 vCPUs (AMD EPYC).", "r²SCAN+rVV10 first steps from several poses in the DFT code, 4 runs (69 atoms): 170 to 620 s each on 8 vCPUs (AMD EPYC).", "r²SCAN+rVV10 relaxation, 4 runs (69 atoms): 115 to 531 s each on 8 vCPUs (AMD EPYC, Intel Xeon).", "r²SCAN+rVV10 single point, 2 runs (69 atoms): 524 to 1,223 s each on 8 vCPUs (AMD EPYC).", "rev-vdW-DF2 relaxation (69 atoms): 127 s on 8 vCPUs (AMD EPYC).", "rev-vdW-DF2 single point (69 atoms): 122 s on 8 vCPUs (AMD EPYC).", "vdW-DF2 relaxation (69 atoms): 228 s on 8 vCPUs (AMD EPYC).", "vdW-DF2 single point (69 atoms): 124 s on 16 vCPUs (Intel Xeon).", "RPBE relaxation (69 atoms): 138 s on 8 vCPUs (AMD EPYC).", "RPBE single point (69 atoms): 40 s on 16 vCPUs (AMD EPYC)."]}